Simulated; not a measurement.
{"formula": "BaCu2F8", "space_group": "I422", "property": "relaxed structure and formation energy", "method": {"name": "r²SCAN", "program": "dft", "known_error": "On oxides and halides in our tests, it missed measured formation enthalpies by 0.07 eV per atom and volumes by 1% on average. Its competing phases and elements may have used any of our builds. Put on one zero, their energies agreed within 0.13 meV per atom in nine of ten, but about one magnetic run in fifty ended in another state."}, "notes": ["A learned potential took the relaxation's first steps, and DFT finished it. No distortion of lower symmetry was looked for, except any that an order of spins or orbitals brings, so the crystal may be unstable against one.", "The hull is built from a list of measured and predicted phases of these elements, in the same method. Most of those were relaxed by a learned potential and then loosely by DFT, which in a few left the potential's cell as it was.", "In our tests the cohesive energies of 22 transition metals missed by 0.4 eV per atom on average, and a compound carries its elements' errors in proportion.", "The formation energy is relative to bcc Ba, fcc Cu and F₂ molecules.", "In our tests on oxides and fluorides of Cu or Ag that is beyond divalent, the gap in r²SCAN was typically 45 to 65% narrower than HSE06's, which may itself be too wide."], "values": {"formation_energy_eV_per_atom": -2.304, "energy_above_hull_meV_per_atom": 90, "cohesive_energy_eV_per_atom": 3.84, "band_gap_eV": 1.95, "gap_is_direct": false, "least_direct_gap_eV": 2.03, "density_g_per_cm3": 3.87, "volume_Å3_per_atom": 16.24, "magnetic_order": "none", "dimensions_of_bonding": 3, "is_polar": false, "nearest_neighbours_Å": {"Cu–F": 1.75, "Ba–F": 2.67}, "neighbours": {"Ba": "8 F at 2.67 Å", "Cu": "4 F at 1.75 Å [CuF₄ square]", "F": "1 Cu at 1.75 Å and 1 Ba at 2.67 Å"}, "shortest_distances_of_other_pairs_Å": {"Cu–Cu": 3.9}, "lowest_mixture_of_other_formulas": [{"formula": "Ba3Cu2F12", "space_group": "Pnnm", "share_of_atoms": 0.515, "formation_energy_eV_per_atom": -3.083, "structure_is_by_analogy": true}, {"formula": "CuF3", "space_group": "R-3c", "share_of_atoms": 0.485, "formation_energy_eV_per_atom": -1.662, "structure_is_from": "our own calculations"}], "energy_above_that_mixture_meV_per_atom": 90}, "structure": {"cell": {"a": 5.521, "c": 11.716}, "sites": [["Ba", "2a", 0, 0, 0], ["Cu", "4d", 0, 0.5, 0.25], ["F", "16k", 0.1582, 0.3388, 0.855]], "relaxed_in": "r²SCAN", "before_relaxation": {"source": "a calculated one, made by putting other elements into a structure from the Materials Project or the Crystallography Open Database and relaxing it with the learned potential PET-OMat", "space_group": "I422", "cell": {"a": 5.805, "c": 11.516}, "sites": [["Ba", "2a", 0, 0, 0], ["Cu", "4d", 0, 0.5, 0.25], ["F", "16k", 0.1494, 0.3405, 0.8586]]}}, "notes_on_the_results": {"notes": ["Through its 8 F, Ba shares corners with 8 Cu. Through its 4 F, Cu shares corners with 4 Ba.", "Another structure of this formula, one built by analogy with a form of BaAu₂F₈, in space group I-4, lies 27 meV per atom below the crystal. That structure has a formation energy of −2.331 eV per atom and 14.4 Å³ per atom, and is listed with 22 atoms in its primitive cell. On its own mesh of k-points, that structure's gap is 1.9 eV in r²SCAN.", "The relaxed crystal is itself among the listed phases, one built by analogy with a form of CaCu₂F₈.", "No moments survive from a start with parallel spins.", "The band gap is indirect, from the zone-boundary point k = (0, 0, 1) to the zone-boundary point k = (0.5, 0.5, 0). The least direct gap lies at a point near k = (0, 0, 0.83). Here k is in the reciprocal axes of the conventional cell."]}, "run_times": {"relaxation_and_ground_state": ["The learned potential PET-MAD, first guess at the structure, which DFT may not use (11 atoms): 10 s on 4 vCPUs (AMD EPYC).", "r²SCAN single point, 2 runs (11 atoms): 12 s (200 k-points) and 13 s (75 k-points, spin-polarised) on 4 vCPUs (AMD EPYC).", "r²SCAN relaxation (11 atoms, 75 k-points, 5 steps): 15 s on 4 vCPUs (AMD EPYC).", "r²SCAN single point with band energies, 3 runs (11 atoms, 75 k-points): from 9 s (bands at 7 k-points) to 17 s (bands at 39 k-points) on 4 vCPUs (AMD EPYC), summing to 39 s.", "Together these used 5.9 vCPU-minutes."]}}